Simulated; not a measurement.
{"formula": "Cs3Hg2SnBr9", "space_group": "P-3m1", "property": "relaxed structure and formation energy", "method": {"name": "r²SCAN+rVV10", "program": "dft"}, "notes": ["A learned potential took the relaxation's first steps, and DFT finished it. No distortion of lower symmetry was looked for, except any that an order of spins or orbitals brings, so the crystal may be unstable against one.", "The values with spin–orbit coupling rest on a further run, with no atom moved. All the others leave it out.", "The hull is built from a list of measured and predicted phases of these elements, in the same method. Most of those were relaxed by a learned potential and then loosely by DFT, which in a few left the potential's cell as it was.", "The states at the Fermi level are averaged over about 0.1 eV.", "A label such as Cs1 counts that element's sites, in the structure's order.", "Our list of phases has no other structure of this formula, so none was compared."], "values": {"formation_energy_eV_per_atom": -1.247, "energy_above_hull_meV_per_atom": 34, "cohesive_energy_eV_per_atom": 2.62, "band_gap_eV": 0.0, "states_at_fermi_level_per_eV_per_atom": 0.07, "unenhanced_sommerfeld_coefficient_mJ_per_K2_per_mol_of_atoms": 0.16, "density_g_per_cm3": 5.15, "volume_Å3_per_atom": 35.22, "magnetic_order": "none", "formation_energy_with_spin_orbit_eV_per_atom": -1.241, "band_gap_with_spin_orbit_eV": 0.0, "states_at_fermi_level_with_spin_orbit_per_eV_per_atom": 0.07, "dimensions_of_bonding": 3, "is_polar": false, "nearest_neighbours_Å": {"Hg–Br": 2.77, "Sn–Br": 2.82, "Cs–Br": 3.92}, "neighbours": {"Cs1": "12 Br at 3.96 Å [CsBr₁₂ cuboctahedron]", "Cs2": "12 Br (3 at 3.92, 6 at 3.96 and 3 at 4.01 Å) [CsBr₁₂ cuboctahedron]", "Hg": "6 Br (3 at 2.77 and 3 at 2.81 Å) [HgBr₆ octahedron]", "Sn": "6 Br at 2.82 Å [SnBr₆ octahedron]", "Br1": "2 Hg at 2.77 Å (180° apart) and 4 Cs (2 at 3.92 and 2 at 3.96 Å)", "Br2": "1 Hg at 2.81 Å, 1 Sn at 2.82 Å (Hg–Br–Sn 179°) and 4 Cs (3 at 3.96 and 1 at 4.01 Å)"}, "lowest_mixture_of_other_formulas": [{"formula": "Cs2SnBr6", "space_group": "Fm-3m", "share_of_atoms": 0.6, "formation_energy_eV_per_atom": -1.459, "structure_is_from": "the Materials Project"}, {"formula": "HgBr", "space_group": "I4/mmm", "share_of_atoms": 0.267, "formation_energy_eV_per_atom": -0.492, "structure_is_from": "the Materials Project"}, {"formula": "CsBr", "space_group": "Pm-3m", "share_of_atoms": 0.133, "formation_energy_eV_per_atom": -2.06, "structure_is_from": "the Materials Project"}], "energy_above_that_mixture_meV_per_atom": 34}, "structure": {"cell": {"a": 7.927, "c": 9.707}, "sites": [["Cs", "1a", 0, 0, 0], ["Cs", "2d", "1/3", "2/3", 0.3278], ["Hg", "2d", "1/3", "2/3", 0.8386], ["Sn", "1b", 0, 0, 0.5], ["Br", "3e", 0.5, 0, 0], ["Br", "6i", 0.1678, 0.8322, 0.6683]], "relaxed_in": "r²SCAN+rVV10", "before_relaxation": {"source": "a calculated one from the Alexandria database", "space_group": "P-3m1", "cell": {"a": 8.105, "c": 9.923}, "sites": [["Cs", "1a", 0, 0, 0], ["Cs", "2d", "1/3", "2/3", 0.3275], ["Hg", "2d", "1/3", "2/3", 0.8382], ["Sn", "1b", 0, 0, 0.5], ["Br", "3e", 0.5, 0, 0], ["Br", "6i", 0.1676, 0.8324, 0.6682]]}}, "notes_on_the_results": {"notes": ["Through its 6 Br, Hg shares corners with 3 Hg (Hg–Br–Hg 180°) and 3 Sn. Through its 6 Br, Sn shares corners with 6 Hg. That count leaves out Cs.", "The formation energy is relative to bcc Cs, solid Hg, grey Sn and solid Br₂.", "No lower state came from starting with parallel spins.", "It has no gap, as the valence and conduction bands overlap, by at least 0.66 eV.", "With spin–orbit coupling it has no gap, as the valence and conduction bands overlap by at least 0.69 eV. Without it there is none, as they overlap by at least 0.66 eV. The two overlaps come from different k-points, so a change in them needn't all be the coupling's."], "on_the_method": {"known_error": "On compounds with a large volume per atom in our tests, it missed measured formation enthalpies by 0.06 eV per atom and volumes by 1.7% on average. Its competing phases and elements may have used any of our builds. Put on one zero, their energies agreed within 0.13 meV per atom in nine of ten, but about one magnetic run in fifty ended in another state."}}, "run_times": {"relaxation_and_ground_state": ["The learned potential PET-MAD, first guess at the structure, which DFT may not use (15 atoms): 9 s on 4 vCPUs (AMD EPYC).", "r²SCAN+rVV10 single point, 4 runs (15 atoms): from 9 s (36 k-points, light settings) to 27 s (18 k-points, spin-polarised) on 4 vCPUs (Intel Xeon), summing to 70 s.", "r²SCAN+rVV10 relaxation, 2 runs (15 atoms): 8 s (100 k-points, 5 steps) and 20 s (240 k-points, 2 steps) on 16 vCPUs.", "r²SCAN+rVV10 single point with band energies, 3 runs (15 atoms, 100 k-points): from 5 s (bands at 17 k-points) to 30 s (bands at 84 k-points) on 16 vCPUs, summing to 45 s.", "r²SCAN+rVV10 single point with density of states (15 atoms, 36 k-points, 288-point k-mesh for the density of states): 16 s on 16 vCPUs (Intel Xeon).", "r²SCAN+rVV10+SOC single point with density of states (15 atoms, 36 k-points, 288-point k-mesh for the density of states): 34 s on 16 vCPUs (Intel Xeon).", "r²SCAN+rVV10+SOC single point with band energies (15 atoms, 36 k-points, bands at 8 k-points): 21 s on 16 vCPUs (Intel Xeon).", "Together these used 44 vCPU-minutes."]}}